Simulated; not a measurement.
{"formula": "La4Ga2N", "space_group": "I4/mmm", "property": "electric field gradients and quadrupole couplings", "method": {"name": "r²SCAN", "program": "dft", "known_error": "In our tests on 74 crystals, 83 quadrupole couplings of various elements lay typically 10% from the measured ones, and within 25% four times in five, though small ones can be far off."}, "notes": ["The gradients are for atoms at rest. Vzz is the tensor's principal value of largest size. A coupling is the size of eQVzz/h, for the isotope's tabulated quadrupole moment Q (Stone, IAEA, INDC(NDS)-0833, 2021). A site's number counts its element's sites in the structure's order."], "caution": "Some of these results are doubtful; see the notes after them.", "values": {"sites": {"La1": {"Vzz_1e21_V_per_m2": -27.4, "asymmetry": 0.27, "isotope": "139La", "quadrupole_coupling_size_MHz": 137, "highest_NQR_line_MHz": 29.1}, "La2": {"Vzz_1e21_V_per_m2": -6.69, "asymmetry": 0.0, "isotope": "139La", "quadrupole_coupling_size_MHz": 33.3, "highest_NQR_line_MHz": 7.14}, "Ga": {"Vzz_1e21_V_per_m2": 1.6, "asymmetry": 0.0, "Vzz_axis": "along c (towards a neighbouring La)", "isotope": "69Ga", "quadrupole_coupling_size_MHz": 6.6, "highest_NQR_line_MHz": 3.3}, "N": {"Vzz_1e21_V_per_m2": 3.47, "asymmetry": 0.0, "isotope": "14N", "quadrupole_coupling_size_MHz": 1.72, "highest_NQR_line_MHz": 1.29}}}, "structure": {"cell": {"a": 5.008, "c": 15.724}, "sites": [["La", "4c", 0, 0.5, 0], ["La", "4e", 0, 0, 0.1724], ["Ga", "4e", 0, 0, 0.3683], ["N", "2a", 0, 0, 0]], "relaxed_in": "r²SCAN", "starting_structure": "a calculated one from the Alexandria database"}, "ground_state": {"method": "r²SCAN", "program": "dft", "energy_above_hull_meV_per_atom": 81, "magnetic_order": "none"}, "notes_on_the_results": {"notes": ["By Löwdin's projections, Ga's p orbital along the axis of Vzz holds 0.75 electrons, and the two across it 0.86 each on average. These counts move charge from anions to cations, so they compare only between sites with like neighbours, and to about 0.03 electron. In our tests an imbalance of under 0.2 electron followed the gradient poorly.", "At La1, La2 and N, a coarser mesh of k-points may change the gradient by up to a quarter, or by 0.04 × 10²¹ V/m² where it is small."]}, "run_times": {"this_property": ["r²SCAN single point with electric field gradients (7 atoms, 2,048 k-points): 9 s on 16 vCPUs (AMD EPYC).", "r²SCAN single point with electric field gradients (7 atoms, 972 k-points): 21 s on 4 vCPUs (Intel Xeon).", "r²SCAN single point (7 atoms, 512 k-points): 25 s on 4 vCPUs (Intel Xeon).", "Together these used 5.5 vCPU-minutes."]}}